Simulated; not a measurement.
{"formula": "RbKRuO4", "space_group": "P2_1/m", "property": "band gap", "method": {"name": "HSE06, without phonons or spin–orbit coupling", "program": "dft", "known_error": "In our one test on a magnet of a 4d or 5d metal HSE06's gap was about 2 eV wider than the measured one, and in 44 magnetic insulators of 3d metals it missed by 0.7 eV on average."}, "notes": ["Whether the gap is direct is judged in the zone of the magnetic cell, which is twice as large as the crystal's primitive cell and folds its bands.", "Excitations within a partly filled d shell can absorb light far below this gap.", "An atomic sphere holds only a third to three quarters of a 4d or 5d ion's spin.", "The remaining notes are on the crystal's structure and ground state.", "r²SCAN can choose the wrong magnetic order, or give one to a crystal that really has none."], "caution": "The crystal's structure or ground state is in some doubt; see the notes after the results.", "structure": {"cell": {"a": 6.389, "b": 6.234, "c": 7.615, "beta": 109.21}, "sites": [["Rb", "2e", 0.2016, 0.25, 0.4351], ["K", "2e", 0.3077, 0.25, 0.9605], ["Ru", "2e", 0.7503, 0.25, 0.8081], ["O", "2e", 0.9066, 0.25, 0.0473], ["O", "2e", 0.9224, 0.25, 0.6673], ["O", "4f", 0.4342, 0.5274, 0.2421]], "relaxed_in": "r²SCAN", "starting_structure": "a calculated one from the Alexandria database"}, "values": {"band_gap_eV": 2.69, "gap_type": "direct", "least_direct_gap_eV": 2.69, "sizes_of_the_largest_moments_within_atomic_spheres_μB": {"Ru": 0.83, "O": 0.18}}, "ground_state": {"method": "r²SCAN", "program": "dft", "energy_above_hull_meV_per_atom": 40, "band_gap_eV": 1.36, "magnetic_order": "antiferromagnetic"}, "notes_on_the_results": {"notes": ["The remaining notes are on the crystal's structure and ground state.", "The ground state leaves out spin–orbit coupling, which is strong on Ru, and can change or remove the moments, and with them the order and any gap."]}, "run_times": {"this_property": ["HSE06 single point with band energies (28 atoms, 12 k-points, bands at 4 k-points, spin-polarised): 33 s on 32 vCPUs (Intel Xeon)."]}}